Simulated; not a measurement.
{"formula": "LaIrGe3", "space_group": "I4mm", "property": "electron–phonon coupling and superconductivity", "method": {"name": "Harmonic phonons and their coupling to the electrons by linear response in r²SCAN, without spin–orbit coupling, and then the isotropic Eliashberg equations, with an assumed μ* of 0.13, the conventional value (arXiv:cond-mat/9604124), which we take at the phonons' root mean square energy", "program": "dft", "known_error": "In our tests on 39 superconductors it gave 0.3 to 5.5 times the measured transition temperature, and typically 1.3 times, on 20 its λ was typically 1.5 times the value inferred from experiment, and a few metals that hardly superconduct, or don't, got transitions of up to 12 K."}, "notes": ["The mesh of phonons stands for a supercell 13 Å wide. The electrons' smearing of 0.4 eV, with which the phonons were calculated, can hide a weak charge-density wave. For the sums over the Fermi surface, the phonons and their coupling were interpolated onto a much denser mesh.", "Spin–orbit coupling is left out, which may matter with Ir.", "A transition temperature of zero means that none was found down to 0.1 K."], "values": {"electron_phonon_coupling_lambda": 0.33, "lambda_by_the_element_that_moves": {"La": 0.07, "Ir": 0.07, "Ge": 0.19}, "three_lowest_branches_share_of_lambda_percent": 25, "most_strongly_coupled_share_of_the_zone_that_gives_half_of_lambda_percent": 39, "superconducting_temperature_K": 0.0, "superconducting_temperature_at_other_mu_star_K": {"0.10": 0.19, "0.16": 0}, "superconducting_temperature_anisotropic_K": 0.0, "sommerfeld_coefficient_with_phonon_enhancement_mJ_per_K2_per_mol_of_formula_units": 4.4, "states_of_both_spins_at_fermi_level_per_eV_per_atom": 0.28, "plasma_energy_eV": 3.8, "root_mean_square_fermi_speed_1e6_m_per_s": 0.63, "coupling_weighted_logarithmic_mean_phonon_energy_meV": 15, "coupling_weighted_root_mean_square_phonon_energy_meV": 17, "lambda_times_mean_square_phonon_energy_meV2": 100, "phonon_energy_below_which_half_of_lambda_lies_meV": 14, "highest_phonon_energy_meV": 34}, "measured": ["The measured Sommerfeld coefficient is 4 mJ/K² per mole of formula units, below 8 K, from the heat capacity, on a polycrystal (Maurya et al., arXiv:1503.00936, 2015).", "A measured coefficient includes the enhancement of the electrons' mass by phonons and by spin fluctuations.", "Measured: Sommerfeld coefficient 0.8 mJ/(K² mol of atoms) (below 8 K, from the heat capacity, on a polycrystal)."], "structure": {"cell": {"a": 4.452, "c": 10.092}, "sites": [["La", "2a", 0, 0, 0], ["Ir", "2a", 0, 0, 0.3397], ["Ge", "2a", 0, 0, 0.5781], ["Ge", "4b", 0, 0.5, 0.2365]], "relaxed_in": "r²SCAN", "starting_structure": "a calculated one from the Materials Project"}, "ground_state": {"method": "r²SCAN", "program": "dft", "energy_above_hull_meV_per_atom": 0, "magnetic_order": "none"}, "notes_on_the_results": {"notes": ["With an eighth of the points on the mesh for the Fermi surface, λ comes out within 1%. The full mesh's density of states is within 3% of the converged one. The phonons' own mesh wasn't refined. At q = (0.5, 0, 0.5) in the reciprocal axes of the cell that is given, where a distortion would double the primitive cell, the phonons are merely interpolated, so an instability there could be missed."]}, "run_times": {"this_property": ["r²SCAN single point, 2 runs (5 atoms): 6 s (5×5×5 k-mesh) and 7 s (864 k-points) on 4 vCPUs.", "r²SCAN relaxation (5 atoms, 400 k-points, 3 steps): 12 s on 4 vCPUs (Intel Xeon 6975P-C).", "r²SCAN DFPT electron–phonon coupling with its ground state, Boltzmann resistivity and Eliashberg equations (5 atoms, 432 k-points, 16-point q-mesh, 8,192-point fine k- and q-mesh): 34 min on 16 vCPUs (AMD EPYC).", "Together these used 9.2 vCPU-hours."]}}